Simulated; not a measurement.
{"formula": "Tl8Bi", "space_group": "I4/mmm", "property": "orbital make-up of the electronic states", "method": {"name": "r²SCAN, with Löwdin's projections of the states", "program": "our DFT code", "known_error": "In our tests on 61 crystals, our DFT code and VASP agreed within 0.05 eV on a centre and 1 point on a share nine times in ten, but another choice of orbitals often changes a share by 10 to 60% of itself, and typically moves a centre by 0.1 eV, or by 0.3 for an early metal's d and 0.7 for a metal's p."}, "notes": ["Our DFT code projects the states on free atoms' orbitals, made orthogonal by Löwdin's method, and our own script averages over energy, so counts and shares are approximate.", "A shell's centre is the mean energy of the middle 80% of its filled states, over all its element's atoms, and its marks are the means around their 10% and 90% points. Its count includes its share of the bonds, so a formally empty shell has one too.", "Energies are from the Fermi level, and states are counted down to −17 eV. A shell may have gaps between its marks, so its centre is a mean and needn't be a level. Weight in a distant band can pull a mark far out, and the centre too.", "Densities of states are of both spins, and are converged to about 5%, except beside narrow peaks and in dips. Those at the Fermi level are averaged over about 0.1 eV, so beside a steep edge they take in its tail.", "The rest of the states lies in shells that aren't named, such as most elements' outer s, or in no orbital, as between the atoms.", "These states are calculated without spin–orbit coupling, which would split Bi 6p and Tl 6p."], "caution": "The crystal's structure or ground state is in some doubt; see the notes after the results.", "structure": {"cell": {"a": 11.103, "c": 4.463}, "sites": [["Tl", "8h", 0.3358, 0.3358, 0], ["Tl", "8i", 0.3321, 0, 0], ["Bi", "2a", 0, 0, 0]], "relaxed_in": "r²SCAN", "starting_structure": "a calculated one from the Alexandria database"}, "values": {"filled_shells": {"Tl 6s": {"electrons_per_atom": 1.6, "centre_eV": -5.71, "lower_mark_eV": -8.3, "upper_mark_eV": -2.5}, "Tl 6p": {"electrons_per_atom": 1.4, "centre_eV": -3.27, "lower_mark_eV": null, "upper_mark_eV": -0.4}, "Bi 6s": {"electrons_per_atom": 1.8, "centre_eV": -10.45, "lower_mark_eV": -12.3, "upper_mark_eV": -5.6}, "Bi 6p": {"electrons_per_atom": 3.0, "centre_eV": -2.14, "lower_mark_eV": -6.8, "upper_mark_eV": -0.6}}, "states_at_the_fermi_level_per_eV_per_atom": 0.44, "mean_states_per_eV_per_atom_in_ranges_from_the_fermi_level": {"−1.5 to 0 eV": 0.5, "−0.3 to 0 eV": 0.48, "0 to 0.3 eV": 0.46, "0 to 1.5 eV": 0.46}, "shares_at_the_fermi_level_percent": {"Tl 6p": 67, "Tl 6s": 19, "Bi 6p": 11, "Bi 6s": 1, "the rest": 2}, "states_at_the_fermi_level_per_eV_per_atom_of_its_element": {"Tl 6s": 0.095, "Tl 6p": 0.33, "Bi 6s": 0.051, "Bi 6p": 0.42}}, "ground_state": {"method": "r²SCAN", "program": "our DFT code", "energy_above_hull_meV_per_atom": 10, "magnetic_order": "none"}, "notes_on_the_results": {"notes": ["Part of Tl 6p lies far down, among the s bands, which pull its lower mark down to −9.0 eV, so that isn't given as a value.", "Within 1.5 eV of the Fermi level the density of states, per eV and atom and averaged over about 0.1 eV, is highest (0.65) at −0.75 eV. Within 1.5 eV of the Fermi level it is lowest (0.34) at −1.45 eV.", "The remaining notes are on the crystal's structure and ground state.", "The crystal's relaxation moved far from the starting structure."]}, "run_times": {"this_property": ["Our DFT code, r²SCAN single point with density of states (9 atoms, 9×9×9 k-mesh, 16×16×16 k-mesh for the density of states): 2.6 min on 16 vCPUs (Intel Xeon)."]}}